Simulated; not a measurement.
{"formula": "Pd3Pt2Bi2", "space_group": "C2/m", "property": "plasma frequency and Fermi velocity", "method": {"name": "r²SCAN", "program": "The DFT code and BoltzTraP2 26.3.1", "known_error": "In our tests on 28 metals, its plasma frequencies missed the measured ones by 13% in the median and were mostly too high, most of all in the magnets Fe and FeSn, at 1.7 and 2.6 times the measured."}, "notes": ["BoltzTraP2 interpolated the bands from 1171 irreducible k-points. The sums over the Fermi surface are at 300 K, without spin–orbit coupling. The plasma frequency is Drude's, unscreened. All electrons are taken to have one mean free path λ, which isn't calculated. Correlations that make electrons heavier are left out."], "structure": {"cell": {"a": 10.891, "b": 4.29, "c": 6.1, "beta": 111.2}, "sites": [["Pd", "2a", 0, 0, 0], ["Pd", "4i", 0.3383, 0, 0.0735], ["Pt", "4i", 0.1264, 0, 0.6406], ["Bi", "4i", 0.3878, 0, 0.6623]], "relaxed_in": "r²SCAN", "starting_structure": "a calculated one from the Alexandria database"}, "values": {"plasma_frequency_eV": 4.54, "rms_fermi_velocity_1e5_m_per_s": 5.07, "resistivity_times_mean_free_path_1e-16_ohm_m2": 12.9, "lowest_plasma_frequency_eV": 3.76, "highest_plasma_frequency_eV": 4.9, "resistivity_times_mean_free_path_along_best_axis_1e-16_ohm_m2": 11.3, "resistivity_times_mean_free_path_along_worst_axis_1e-16_ohm_m2": 17.6}, "ground_state": {"method": "r²SCAN", "program": "dft", "energy_above_hull_meV_per_atom": 72, "magnetic_order": "none"}, "notes_on_the_results": {"notes": ["The plasma frequency is 4.90 eV at 2° from the normal to the ab plane, 4.87 along b and 3.76 at 2° from a, with a root mean square of 4.54. On their own k-mesh, these sums have 0.58 states per eV and atom at the Fermi level.", "The resistivity times λ is 11.3 × 10⁻¹⁶ Ω m² at 2° from the normal to the ab plane, 11.4 along b and 17.6 at 2° from a, with a harmonic mean of 12.9."]}, "run_times": {"this_property": ["r²SCAN single point with band energies, 5 runs (7 atoms, 360 k-points): from 10 s (bands at 164 k-points) to 25 s (bands at 1,171 k-points) on 16 vCPUs (AMD EPYC), summing to 83 s.", "BoltzTraP2, band interpolation and Boltzmann transport, 3 runs (7 atoms, 5 bands): from 5 s (164 irreducible k-points) to 10 s (1,171 irreducible k-points) on 4 vCPUs (Intel Xeon), summing to 21 s.", "Together these used 24 vCPU-minutes."]}}